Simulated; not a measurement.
{"formula": "CeBe13", "space_group": "Fm-3c", "property": "Bader charges", "method": {"name": "r²SCAN, with Bader's analysis of the density", "program": "our DFT code", "known_error": "In our tests on over 100 crystals, our DFT code's and VASP's mean charges of an element differed by 0.01 e in the median, and by about 0.3 e at most, in perchlorates, where our DFT code's match a calculation with all the electrons."}, "notes": ["Sites are numbered by element in the order of the structure's list, and are given only where an element's atoms differ by 0.05 e or more.", "A Bader charge is not an oxidation state: in a salt it's usually smaller, and in an alloy it also counts how the atoms share the space.", "Our own script averages the atoms' charges, and gives any maximum of the density on a bond between two like atoms of a non-metal or metalloid to those atoms.", "Electrons between the atoms, as in an electride, count as an atom's unless the density has a maximum there.", "The remaining notes are on the crystal's structure and ground state.", "r²SCAN leaves the 4f electron of trivalent Ce at the Fermi level, which can make an insulator a metal. A partly filled 4f shell has several states in r²SCAN, and a calculation can end in one that is up to 0.1 eV per atom above the lowest.", "r²SCAN can give a metal moments that are too large, or that the real one lacks, and can choose the wrong order."], "caution": "The crystal's structure or ground state is in some doubt; see the notes after the results.", "structure": {"cell": {"a": 10.303}, "sites": [["Ce", "8a", 0.25, 0.25, 0.25], ["Be", "8b", 0, 0, 0], ["Be", "96i", 0, 0.1133, 0.1756]], "relaxed_in": "r²SCAN", "starting_structure": "a measured one from the Crystallography Open Database"}, "values": {"mean_charges_e": {"Ce": 1.34, "Be": -0.1}, "charges_of_unlike_sites_e": {"Be1": -7.99, "Be2": 0.55}, "mean_basin_volumes_Å3": {"Ce": 19.2, "Be": 9.0}}, "ground_state": {"method": "r²SCAN", "program": "our DFT code", "energy_above_hull_meV_per_atom": 0, "magnetic_order": "ferromagnetic", "kind_of_order_is_decided_in_this_method": false}, "notes_on_the_results": {"notes": ["The remaining notes are on the crystal's structure and ground state.", "The magnetic order is undecided, since the lowest states are too close to rank with confidence."]}, "run_times": {"this_property": ["Our DFT code, r²SCAN single point with Bader charges (56 atoms, 245 k-points, spin-polarised): 6.0 min on 16 vCPUs (AMD EPYC)."]}}